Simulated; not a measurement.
{"formula": "K2ScAlO4", "space_group": "I-4", "property": "effective masses", "method": {"name": "r²SCAN without spin–orbit coupling or phonons, as the bare bands' conductivity masses, averaged over each edge's carriers at 300 K", "program": "The DFT code and BoltzTraP2 26.3.1", "known_error": "We have no test on bands as narrow as its holes', whose masses depend strongly on the functional, and whose real carriers often hop as small polarons, while in our tests the electrons' masses of 12 semiconductors were 8% off HSE06's."}, "notes": ["A carrier's mass is the harmonic mean over directions.", "The distance to the next band is the least at one k-point, among the states within 0.1 eV of the edge.", "The remaining notes are on the crystal's structure and ground state.", "The gap in r²SCAN is typically 20 to 30% too narrow, by our tests."], "values": {"electron_mass_mₑ": 0.49, "electron_masses_by_direction_mₑ": {"in the ab plane": 0.5, "along c": 0.47}, "electron_density_of_states_mass_mₑ": 0.49, "effective_density_of_conduction_states_at_300_K_per_cm3": 8.5e+18, "conduction_bottom_at": "Γ", "distance_to_the_next_conduction_band_eV": 1.85, "hole_mass_mₑ": 3.5, "hole_masses_by_direction_mₑ": {"in the ab plane": 2.9, "along c": 5.8}, "hole_density_of_states_mass_mₑ": 5.2, "effective_density_of_valence_states_at_300_K_per_cm3": 3e+20, "valence_top_at": "Γ", "distance_to_the_next_valence_band_eV": 0.0}, "structure": {"cell": {"a": 5.65, "c": 8.038}, "sites": [["K", "2a", 0, 0, 0], ["K", "2c", 0, 0.5, 0.25], ["Sc", "2b", 0, 0, 0.5], ["Al", "2d", 0, 0.5, 0.75], ["O", "8g", 0.1246, 0.2678, 0.6307]], "relaxed_in": "r²SCAN", "starting_structure": "a calculated one from the Alexandria database"}, "ground_state": {"method": "r²SCAN", "program": "dft", "energy_above_hull_meV_per_atom": 66, "magnetic_order": "none"}, "notes_on_the_results": {"notes": ["Two bands meet at the valence top, to within 5 meV."]}, "run_times": {"this_property": ["r²SCAN single point with band energies, 4 runs (8 atoms, 4×4×4 k-mesh): from 5 s (bands at 3 k-points) to 24 s (bands at 152 k-points) on 4 vCPUs (Intel Xeon), summing to 64 s.", "r²SCAN single point with band energies, 2 runs (8 atoms, 4×4×4 k-mesh, bands at 320 k-points): 9 s each on 16 vCPUs (Intel Xeon).", "BoltzTraP2, band interpolation and Boltzmann transport (8 atoms, 4 bands, 271 irreducible k-points): 16 s on 4 vCPUs (Intel Xeon).", "Together these used 10 vCPU-minutes."]}}